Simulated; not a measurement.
{"formula": "Gd2Cu(SeO3)4", "space_group": "P2_1/c", "property": "a calculation that gave no result", "of": {"calculation": "magnetocrystalline anisotropy", "settings": {"functional": "r2SCAN", "self-consistent": true}}, "method": {"name": "magnetocrystalline anisotropy, for the crystal as relaxed in r²SCAN+U (U = 3 eV on Cu)", "program": "dft"}, "notes": ["The remaining notes are on the crystal's structure and ground state.", "In our tests on ten oxides and oxychlorides of divalent Cu, the gap in r²SCAN with a U missed measured ones by 0.4 eV on average, and was from 1.0 too narrow to 0.4 too wide.", "r²SCAN+U can choose the wrong magnetic order, or give one to a crystal that really has none."], "caution": "The crystal's structure or ground state is in some doubt; see the notes after the results.", "structure": {"cell": {"a": 10.563, "b": 6.92, "c": 8.163, "beta": 110.38}, "sites": [["Gd", "4e", 0.417, 0.1619, 0.2641], ["Cu", "2a", 0, 0, 0], ["Se", "4e", 0.1374, 0.1652, 0.3799], ["Se", "4e", 0.3124, 0.6764, 0.364], ["O", "4e", 0.0563, 0.1189, 0.825], ["O", "4e", 0.1548, 0.1126, 0.182], ["O", "4e", 0.3025, 0.2243, 0.4731], ["O", "4e", 0.3429, 0.6139, 0.573], ["O", "4e", 0.3919, 0.5076, 0.2802], ["O", "4e", 0.4382, 0.6511, 0.9096]], "relaxed_in": "r²SCAN+U (U = 3 eV on Cu)", "starting_structure": "a measured one from the Crystallography Open Database"}, "ground_state": {"method": "r²SCAN+U", "program": "dft", "energy_above_hull_meV_per_atom": 0, "magnetic_order": "ferrimagnetic", "kind_of_order_is_decided_in_this_method": false}, "notes_on_the_results": {"notes": ["The anisotropy is not settled, since the spins' response to spin–orbit coupling comes out unstable. An unstable response may be the method's fault, or the calculated collinear order may be no minimum.", "The remaining notes are on the crystal's structure and ground state.", "The magnetic order is undecided, since the lowest states are too close to rank with confidence."]}, "run_times": {"this_calculation": ["r²SCAN single point with force-theorem magnetic anisotropy, stopped by an error, 3 runs (38 atoms, 24 k-points, spin-polarised): 2.2 to 4.2 min each on 16 vCPUs (AMD EPYC), summing to 8.9 min."]}}